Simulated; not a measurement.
{"formula": "Pu2HCl3", "space_group": "C2/m", "property": "relaxed structure and formation energy", "method": {"name": "r²SCAN+U (U = 1 eV on Pu)", "program": "dft", "known_error": "On 18 oxides and halides of Np and Pu in our tests, each left out of the fit of its elements' energies, it missed measured formation enthalpies by 0.04 eV per atom on average, but, partly against estimated enthalpies, it put some halides 0.05 to 0.27 too low."}, "notes": ["A learned potential took the relaxation's first steps, and DFT finished it. No distortion of lower symmetry was looked for, except any that an order of spins or orbitals brings, so the crystal may be unstable against one.", "The values with spin–orbit coupling rest on a further run, with no atom moved and the spins started along c. All the others leave it out.", "The hull is built from a list of measured and predicted phases of these elements, in the same method. Most of those were relaxed by a learned potential and then loosely by DFT, which in a few left the potential's cell as it was.", "The energies of the metals with a U, and of O₂, F₂ and Cl₂, each have a shift that is fitted to measured formation enthalpies.", "The density takes Pu's mass number as 244.", "A label such as Pu1 counts that element's sites, in the structure's order.", "The formation energy is relative to Pu's fitted energy, H₂ molecules and Cl₂'s fitted energy.", "Our list of phases has no other structure of this formula, so none was compared.", "The moments on plutonium are the spins alone, without the orbital moment, which opposes the spin and is usually as large or larger. The real moments on plutonium, and their order, may be quite different, and in many such metals they vanish. With five 5f electrons plutonium's real moment is about 1 μB at most, and with six it is zero, so a larger spin here doesn't mean a larger real moment.", "Plutonium has no stable isotope, so this crystal is radioactive.", "The formation energy isn't corrected for spin–orbit coupling.", "r²SCAN+U can choose the wrong magnetic order, or give one to a crystal that really has none."], "caution": "Some of these results are doubtful; see the notes after them.", "structure": {"cell": {"a": 15.267, "b": 4.138, "c": 10.379, "beta": 114.87}, "sites": [["Pu", "4i", 0.093, 0, 0.4502], ["Pu", "4i", 0.3618, 0, 0.1936], ["H", "4i", 0.0799, 0, 0.6718], ["Cl", "4i", 0.1554, 0, 0.0061], ["Cl", "4i", 0.2722, 0, 0.3833], ["Cl", "4i", 0.4434, 0, 0.7579]], "relaxed_in": "r²SCAN+U (U = 1 eV on Pu)", "before_relaxation": {"source": "a calculated one from the Alexandria database", "space_group": "C2/m", "cell": {"a": 15.49, "b": 4.019, "c": 10.411, "beta": 117.01}, "sites": [["Pu", "4i", 0.0944, 0, 0.4512], ["Pu", "4i", 0.3568, 0, 0.1944], ["H", "4i", 0.0772, 0, 0.6633], ["Cl", "4i", 0.1539, 0, 0.0033], ["Cl", "4i", 0.2692, 0, 0.3793], ["Cl", "4i", 0.4504, 0, 0.7592]]}}, "values": {"formation_energy_eV_per_atom": -1.83, "energy_above_hull_meV_per_atom": 0, "band_gap_eV": 0.0, "states_at_fermi_level_per_eV_per_atom": 0.72, "unenhanced_sommerfeld_coefficient_mJ_per_K2_per_mol_of_atoms": 1.69, "density_g_per_cm3": 6.65, "volume_Å3_per_atom": 24.79, "magnetic_order": "antiferromagnetic", "kind_of_order_is_decided_in_this_method": false, "net_moment_μB_per_formula_unit": 0.0, "band_gap_with_spin_orbit_eV": 0.0, "states_at_fermi_level_with_spin_orbit_per_eV_per_atom": 0.59, "dimensions_of_bonding": 3, "is_polar": false, "nearest_neighbours_Å": {"Pu–H": 2.39, "Pu–Cl": 2.8}, "neighbours": {"Pu1": "2 H at 2.39 and 2.40 Å (89° apart) and 5 Cl (2 at 2.87, 2 at 2.92 and 1 at 3.09 Å)", "Pu2": "2 H at 2.45 Å (116° apart) and 5 Cl at 2.80 to 2.93 Å", "H": "4 Pu (1 at 2.39, 1 at 2.40 and 2 at 2.45 Å)", "Cl1": "3 Pu (2 at 2.86 and 1 at 2.93 Å)", "Cl2": "4 Pu (1 at 2.83, 2 at 2.92 and 1 at 3.09 Å)", "Cl3": "3 Pu (1 at 2.80 and 2 at 2.87 Å)"}, "shortest_distances_of_other_pairs_Å": {"Pu–Pu": 3.41}, "lowest_mixture_of_other_formulas": [{"formula": "PuHCl2", "space_group": "R3m", "share_of_atoms": 0.667, "formation_energy_eV_per_atom": -1.863, "structure_is_from": "Alexandria"}, {"formula": "Pu2Cl5", "space_group": "C2/c", "share_of_atoms": 0.233, "formation_energy_eV_per_atom": -2.451, "structure_is_from": "OQMD"}, {"formula": "Pu", "share_of_atoms": 0.1}], "energy_above_that_mixture_meV_per_atom": -16}, "notes_on_the_results": {"notes": ["The states at the Fermi level are averaged over about 0.1 eV. Its bands overlap so little that this average may be what gives it most of them, so they and the Sommerfeld coefficient are only rough.", "Through its 2 H and 5 Cl, Pu1 shares edges with 9 Pu, and a corner with 1 Pu. Through its 2 H and 5 Cl, Pu2 shares edges with 8 Pu, and a corner with 1 Pu.", "The lowest calculated mixture of competing phases rests on the fitted energy of Pu, with which that metal's compounds can be off by 1 eV for each of its atoms. Alloys and other metal-rich compounds of Pu are left out in r²SCAN+U, and one of them might lower the mixture.", "The magnetic order is undecided, since the lowest states are too close to rank with confidence.", "The gap depends on the order: in r²SCAN+U and on the same k-points, another state, with a net moment of 6.0 μB per formula unit, has a gap of 0.28 eV.", "An order of the f orbitals strains the crystal by up to 0.7% and shifts atoms by up to 0.03 Å, which is averaged out in the structure that is given.", "Occupations of the f shells' natural orbitals, out of 1 for each spin, with U = 1 eV on Pu: Pu1, majority 0.99 × 3, 0.98, 0.97, 0.55, 0.03 and minority 0.02, 0.01 × 6; Pu2, majority 0.99 × 4, 0.97, 0.64, 0.04 and minority 0.03, 0.02, 0.01 × 5. These 5f orbitals are found without spin–orbit coupling, which would mix them, so the real states are combinations of them.", "The electrons with a U may settle in several states, and this is the lowest that a search found in this cell. The orbitals with a U have less symmetry than the starting structure, and the atoms were free to follow.", "Any gap is under 0.05 eV, as the valence and conduction bands touch or nearly do.", "The crystal comes out as a metal with its U, which suits insulators: a U favours moments, and an order of charges or orbitals that would open a gap can be missed."]}, "run_times": {"relaxation_and_ground_state": ["The learned potential PET-OMat, first guess at the structure, which DFT may not use (12 atoms): 7 s on 4 vCPUs (AMD EPYC).", "r²SCAN+U single point, 4 runs (12 atoms, 36 k-points, spin-polarised): 2.7 to 4.5 min each on 4 vCPUs (Intel Xeon), summing to 15 min.", "r²SCAN+U single point, 45 runs (spin-polarised): from 32 s (12 atoms, 96 k-points, light settings) to 12 min (24 atoms, 144 k-points) on 16 vCPUs, summing to 3.1 h.", "r²SCAN+U single point (24 atoms, 144 k-points, spin-polarised): 20 min on 32 vCPUs (AMD EPYC).", "r²SCAN+U search for the lowest filling of the orbitals, 3 runs (spin-polarised, light settings): from 4.3 min (24 atoms, 6 k-points) to 11 min (12 atoms, 12 k-points) on 4 vCPUs (Intel Xeon), summing to 25 min.", "r²SCAN+U relaxation, 8 runs (spin-polarised): from 12 min (12 atoms, 288 k-points, 2 steps) to 34 min (12 atoms, 84 k-points, 11 steps) on 16 vCPUs (Intel Xeon), summing to 2.7 h.", "r²SCAN+U relaxation (24 atoms, 80 k-points, spin-polarised, 9 steps): 83 min on 32 vCPUs (Intel Xeon).", "r²SCAN+U relaxation, with its SCF unconverged, 2 runs (spin-polarised): 4.7 min (24 atoms, 80 k-points) and 7.2 min (12 atoms, 84 k-points, 2 steps) on 16 vCPUs (Intel Xeon).", "r²SCAN+U single point, with its SCF unconverged (24 atoms, 144 k-points, spin-polarised): 11 min on 16 vCPUs (Intel Xeon).", "r²SCAN+U single point with band energies (24 atoms, 144 k-points, bands at 244 k-points, spin-polarised): 13 min on 16 vCPUs (Intel Xeon).", "r²SCAN+U single point with density of states (24 atoms, 45 k-points, 360-point k-mesh for the density of states, spin-polarised): 5.8 min on 16 vCPUs (Intel Xeon).", "r²SCAN+U+SOC single point with density of states (24 atoms, 45 k-points, 360-point k-mesh for the density of states): 80 min on 16 vCPUs (Intel Xeon).", "Together these used 182 vCPU-hours."]}}